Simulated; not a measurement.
{"material": "amorphous Sc₀.₈Al₀.₂O₁.₅ on Ge", "family": "amorphous insulators on silicon, germanium and other cubic channels", "design": {"channel": "Ge", "host": "Sc", "guest": "Al", "share": 0.2, "nitrogen": 0}, "what": "one periodic stack of amorphous Sc₀.₈Al₀.₂O₁.₅ and Ge(001), with two interfaces", "formula": "Al11Sc43Ge88O97", "method": "A stack is periodic, with two abrupt interfaces on Ge(001), and has no native oxide, interlayer, hydrogen or fixed charge. The insulator has just enough extra anions to take the electrons of the faces' cut bonds. The insulator was melted and quenched between the faces by the learned potential PET-MAD, with every mass set to 25 u, under restraints that keep the channel whole, its back bonds free of anions, the anions apart and the film unpolarised. Then r²SCAN relaxed it for up to about eight steps at one k-point, with the channel's inner planes held, and lined up the two sides by the potentials at their atoms. The insulator's edges are medians over 6 cells of the glass alone, which PET-MAD quenched and r²SCAN relaxed. They are from PBE0 with 1/ε∞ of exact exchange, in one snapshot of PET-MAD's zero-point and 300 K vibrations. The channel's edges are HSE06's at r²SCAN's lattice, with the valence edge raised as spin–orbit coupling raises r²SCAN's. The code is our DFT code, but for the channel's lattice and spin–orbit shift and the glass's ε∞, which are VASP's.", "check_against_measurements": {"summary": "This method failed its check, against internal photoemission from one group on 12 channels and photoemission from seven groups on silicon. Between channels, a change in the insulator's conduction edge over the channel's valence edge was 0.68 eV off (root mean square), where 0.5 was allowed and predicting no change gives 0.70. A change of insulator was 0.69 eV off for electrons, against 0.64, and 0.87 for holes, against 0.92. Without silica, both were about twice as far off as predicting no change. Against internal photoemission, the conduction edges of insulators other than silica lay 0.5 eV too low on silicon, on average, and 0.5 eV too high on germanium. Barriers for holes were 0.7 eV too high on average, and Al₂O₃'s and HfO₂'s on silicon 0.9 to 2.3 eV too high. Nine of the alloy channels weren't compared, SiGe among them. The channel's gap, which the barrier for electrons subtracts, is unchecked, as are the density, the permittivity and the bonds.", "properties": {}}, "caveats": ["The potential feels no long-range field, and it sets where the ions near the interface end up, and so the interface's dipole. Melting eight pairs again in r²SCAN moved their mean barriers by up to 0.7 eV, and the standard errors leave that out.", "A stack has a gap if r²SCAN gives it over 0.3 eV at its one k-point. The others are averaged in, and the mean is unsound if they are the majority.", "By our own rule, a cell is partly crystallised if its cations' strongest Bragg peak is over half a perfect crystal's. Glassy ones have 0.15 to 0.4 of it, and some lie between.", "The hybrid's gaps of these glasses can miss those of real films by about 2 eV either way. Silica's is 9.9 eV against a measured 8.9 (Afanas'ev and Stesmans, 2000)."], "this_stack": {"electron_barrier_ev": 2.784, "hole_barrier_ev": 2.635, "r2scan_gap_at_one_k_point_ev": 0.787}, "mean_of_all_stacks": {"electron_barrier_ev": 2.774, "hole_barrier_ev": 2.645, "percent_with_a_gap": 90.0}, "partly_crystallised": false, "strongest_bragg_peak_of_the_cations": 0.211, "mean_atom_of_the_channel_faces": {"bonds_to_insulator_anions": 2.0, "bonds_to_insulator_cations": 0.0, "bonds_along_the_face": 0.0, "share_with_under_four_bonds": 0.062}, "largest_force_left_ev_angstrom": 0.105, "quench_ps": 14.1, "structure_from_learned_potential": {"lattice_angstrom": [[11.361, 0.0, 0.0], [0.0, 11.361, 0.0], [0.0, 0.0, 32.158]], "sites_fractional": [["Ge", 0.9844, 0.9957, 0.4443], ["Ge", 0.2756, 0.2823, 0.4386], ["Ge", 0.9706, 0.4539, 0.4463], ["Ge", 0.2395, 0.7693, 0.4459], ["Ge", 0.5514, 0.0344, 0.4479], ["Ge", 0.7267, 0.2839, 0.4503], ["Ge", 0.4841, 0.5011, 0.4558], ["Ge", 0.7868, 0.7699, 0.4375], ["Ge", 0.1256, 0.378, 0.3962], ["Ge", 0.3908, 0.13, 0.4019], ["Ge", 0.1256, 0.8893, 0.3977], ["Ge", 0.3673, 0.6291, 0.404], ["Ge", 0.6102, 0.3974, 0.3987], ["Ge", 0.8635, 0.1397, 0.4017], ["Ge", 0.6324, 0.881, 0.399], ["Ge", 0.8833, 0.6138, 0.3977], ["Ge", 0.9997, 0.2464, 0.3545], ["Ge", 0.2585, 0.0065, 0.3554], ["Ge", 0.0054, 0.7517, 0.3547], ["Ge", 0.2511, 0.5084, 0.3545], ["Ge", 0.5059, 0.2538, 0.3543], ["Ge", 0.7561, 0.0059, 0.354], ["Ge", 0.4974, 0.7499, 0.3575], ["Ge", 0.7502, 0.5007, 0.3537], ["Ge", 0.125, 0.125, 0.3091], ["Ge", 0.375, 0.375, 0.3091], ["Ge", 0.125, 0.625, 0.3091], ["Ge", 0.375, 0.875, 0.3091], ["Ge", 0.625, 0.125, 0.3091], ["Ge", 0.875, 0.375, 0.3091], ["Ge", 0.625, 0.625, 0.3091], ["Ge", 0.875, 0.875, 0.3091], ["Ge", 0.0, 0.0, 0.265], ["Ge", 0.25, 0.25, 0.265], ["Ge", 0.0, 0.5, 0.265], ["Ge", 0.25, 0.75, 0.265], ["Ge", 0.5, 0.0, 0.265], ["Ge", 0.75, 0.25, 0.265], ["Ge", 0.5, 0.5, 0.265], ["Ge", 0.75, 0.75, 0.265], ["Ge", 0.125, 0.375, 0.2208], ["Ge", 0.375, 0.125, 0.2208], ["Ge", 0.125, 0.875, 0.2208], ["Ge", 0.375, 0.625, 0.2208], ["Ge", 0.625, 0.375, 0.2208], ["Ge", 0.875, 0.125, 0.2208], ["Ge", 0.625, 0.875, 0.2208], ["Ge", 0.875, 0.625, 0.2208], ["Ge", 0.0, 0.25, 0.1766], ["Ge", 0.25, 0.0, 0.1766], ["Ge", 0.0, 0.75, 0.1766], ["Ge", 0.25, 0.5, 0.1766], ["Ge", 0.5, 0.25, 0.1766], ["Ge", 0.75, 0.0, 0.1766], ["Ge", 0.5, 0.75, 0.1766], ["Ge", 0.75, 0.5, 0.1766], ["Ge", 0.125, 0.125, 0.1325], ["Ge", 0.375, 0.375, 0.1325], ["Ge", 0.125, 0.625, 0.1325], ["Ge", 0.375, 0.875, 0.1325], ["Ge", 0.625, 0.125, 0.1325], ["Ge", 0.875, 0.375, 0.1325], ["Ge", 0.625, 0.625, 0.1325], ["Ge", 0.875, 0.875, 0.1325], ["Ge", 0.0096, 0.9949, 0.0868], ["Ge", 0.2563, 0.2393, 0.089], ["Ge", 0.0037, 0.4998, 0.0894], ["Ge", 0.2507, 0.7502, 0.086], ["Ge", 0.5046, 0.999, 0.0838], ["Ge", 0.7521, 0.2447, 0.0882], ["Ge", 0.5065, 0.5, 0.0882], ["Ge", 0.7481, 0.752, 0.0856], ["Ge", 0.1324, 0.3689, 0.05], ["Ge", 0.3775, 0.1264, 0.0391], ["Ge", 0.1292, 0.8721, 0.037], ["Ge", 0.3915, 0.6335, 0.0445], ["Ge", 0.6287, 0.3705, 0.0446], ["Ge", 0.8845, 0.1229, 0.0452], ["Ge", 0.6332, 0.879, 0.0355], ["Ge", 0.881, 0.6243, 0.0452], ["Ge", 0.995, 0.268, 0.0035], ["Ge", 0.2817, 0.9771, 0.9926], ["Ge", 0.9693, 0.7676, 0.9966], ["Ge", 0.2673, 0.4896, 0.0119], ["Ge", 0.4795, 0.284, 0.9973], ["Ge", 0.7838, 0.0008, 0.9942], ["Ge", 0.4949, 0.7595, 0.9905], ["Ge", 0.7783, 0.4754, 0.0043], ["O", 0.6653, 0.6007, 0.6296], ["O", 0.2211, 0.0415, 0.8587], ["O", 0.6395, 0.8329, 0.8175], ["O", 0.3787, 0.3816, 0.4605], ["Al", 0.6461, 0.4692, 0.6571], ["Sc", 0.7501, 0.9718, 0.8171], ["Al", 0.3011, 0.6705, 0.6521], ["O", 0.8934, 0.5129, 0.721], ["O", 0.6822, 0.1247, 0.4596], ["O", 0.0309, 0.4856, 0.9021], ["Sc", 0.4893, 0.5042, 0.8195], ["Sc", 0.729, 0.3273, 0.8076], ["O", 0.9576, 0.6857, 0.5627], ["Sc", 0.1546, 0.155, 0.9062], ["O", 0.0588, 0.6831, 0.7419], ["O", 0.7917, 0.4433, 0.5561], ["O", 0.0506, 0.2321, 0.9533], ["O", 0.2857, 0.5221, 0.9055], ["Sc", 0.9287, 0.03, 0.5675], ["Sc", 0.925, 0.5258, 0.8525], ["O", 0.1027, 0.5466, 0.8239], ["O", 0.1542, 0.5665, 0.9873], ["Sc", 0.9134, 0.7038, 0.7016], ["Sc", 0.8239, 0.5884, 0.5888], ["Sc", 0.9404, 0.3425, 0.5435], ["O", 0.9368, 0.1275, 0.6234], ["O", 0.8859, 0.3716, 0.9801], ["Sc", 0.7561, 0.7002, 0.8114], ["O", 0.1908, 0.1001, 0.7246], ["O", 0.5072, 0.7787, 0.5382], ["O", 0.4047, 0.9883, 0.6726], ["O", 0.1909, 0.0846, 0.6298], ["O", 0.3616, 0.5337, 0.6678], ["O", 0.5119, 0.6983, 0.9406], ["O", 0.9157, 0.6283, 0.6446], ["Al", 0.6934, 0.8191, 0.7291], ["O", 0.8414, 0.1944, 0.5523], ["O", 0.4325, 0.7308, 0.631], ["O", 0.5512, 0.1542, 0.7358], ["O", 0.534, 0.4773, 0.883], ["O", 0.2515, 0.02, 0.9404], ["O", 0.7399, 0.1093, 0.6684], ["Sc", 0.1591, 0.8179, 0.7198], ["Sc", 0.542, 0.6515, 0.5826], ["Sc", 0.4123, 0.375, 0.9137], ["O", 0.2361, 0.7504, 0.9238], ["O", 0.6574, 0.3082, 0.5003], ["Sc", 0.7257, 0.8174, 0.6271], ["O", 0.1315, 0.3703, 0.7569], ["Sc", 0.5444, 0.3469, 0.7302], ["Sc", 0.21, 0.054, 0.7901], ["O", 0.5917, 0.9109, 0.6186], ["O", 0.3044, 0.7281, 0.7048], ["Sc", 0.9407, 0.4381, 0.6606], ["O", 0.1713, 0.7021, 0.6291], ["O", 0.0953, 0.2876, 0.8683], ["O", 0.7756, 0.3841, 0.6483], ["Sc", 0.7705, 0.2183, 0.6215], ["Sc", 0.6858, 0.5447, 0.9042], ["Al", 0.1435, 0.131, 0.5142], ["O", 0.0517, 0.7802, 0.8649], ["Sc", 0.3848, 0.055, 0.8875], ["Sc", 0.0271, 0.7673, 0.8026], ["O", 0.9009, 0.1898, 0.8763], ["O", 0.3659, 0.396, 0.9804], ["O", 0.3385, 0.8623, 0.4712], ["O", 0.7878, 0.8364, 0.6864], ["Sc", 0.6842, 0.1356, 0.5302], ["O", 0.9115, 0.6192, 0.8012], ["O", 0.8051, 0.9499, 0.8779], ["Sc", 0.1742, 0.8903, 0.8932], ["Al", 0.2137, 0.9957, 0.5858], ["O", 0.5147, 0.0443, 0.8475], ["O", 0.9138, 0.1014, 0.7225], ["O", 0.7391, 0.15, 0.8005], ["O", 0.1864, 0.2324, 0.478], ["O", 0.0254, 0.0412, 0.4948], ["Sc", 0.456, 0.6294, 0.7155], ["O", 0.8022, 0.6661, 0.8751], ["O", 0.9933, 0.5077, 0.4973], ["O", 0.4338, 0.4976, 0.7565], ["O", 0.0786, 0.9242, 0.5783], ["O", 0.3251, 0.1918, 0.7941], ["O", 0.1349, 0.7174, 0.4815], ["O", 0.3707, 0.8722, 0.877], ["Sc", 0.5032, 0.9742, 0.725], ["Sc", 0.2954, 0.1372, 0.676], ["Sc", 0.0977, 0.2438, 0.6193], ["O", 0.256, 0.045, 0.5349], ["Sc", 0.7408, 0.1394, 0.7325], ["O", 0.9172, 0.3685, 0.8121], ["O", 0.875, 0.3366, 0.466], ["Sc", 0.9773, 0.6879, 0.5034], ["O", 0.3353, 0.4201, 0.8285], ["Sc", 0.9361, 0.3386, 0.9153], ["O", 0.8016, 0.423, 0.8853], ["O", 0.7152, 0.7252, 0.5715], ["Sc", 0.0285, 0.7813, 0.6129], ["O", 0.0363, 0.3017, 0.6779], ["O", 0.0212, 0.8479, 0.6808], ["O", 0.7598, 0.6872, 0.7455], ["O", 0.5471, 0.4946, 0.5601], ["O", 0.3678, 0.3016, 0.713], ["Al", 0.3746, 0.3807, 0.664], ["O", 0.4062, 0.8879, 0.9814], ["O", 0.0741, 0.2062, 0.5555], ["O", 0.3469, 0.9186, 0.5893], ["O", 0.5467, 0.322, 0.7996], ["O", 0.7107, 0.5448, 0.9632], ["Sc", 0.6721, 0.8349, 0.5263], ["O", 0.5269, 0.2694, 0.9464], ["Sc", 0.1895, 0.4399, 0.8599], ["O", 0.9911, 0.3915, 0.6011], ["O", 0.5403, 0.0015, 0.503], ["O", 0.8723, 0.9036, 0.6132], ["O", 0.6353, 0.2451, 0.5783], ["Sc", 0.0519, 0.2077, 0.7323], ["O", 0.4491, 0.6773, 0.8362], ["Sc", 0.3857, 0.6907, 0.8963], ["O", 0.6238, 0.5203, 0.7095], ["O", 0.862, 0.8717, 0.9763], ["O", 0.3192, 0.2272, 0.9012], ["Al", 0.4443, 0.8898, 0.63], ["O", 0.8717, 0.8474, 0.8036], ["O", 0.7662, 0.979, 0.5397], ["Al", 0.6469, 0.3832, 0.5495], ["O", 0.5436, 0.7912, 0.7208], ["O", 0.6848, 0.9649, 0.7484], ["Sc", 0.4688, 0.8612, 0.8245], ["Al", 0.8817, 0.0594, 0.9051], ["O", 0.0228, 0.9893, 0.9102], ["O", 0.9884, 0.7159, 0.9454], ["O", 0.688, 0.5225, 0.7992], ["Al", 0.988, 0.238, 0.8318], ["O", 0.2728, 0.2917, 0.6388], ["O", 0.9122, 0.8561, 0.4566], ["Sc", 0.1329, 0.6131, 0.9306], ["Sc", 0.3008, 0.3535, 0.7701], ["Al", 0.7463, 0.5191, 0.7447], ["O", 0.0555, 0.1483, 0.7953], ["Sc", 0.896, 0.0044, 0.6685], ["Sc", 0.9046, 0.8104, 0.897], ["O", 0.5314, 0.3655, 0.6619], ["O", 0.1489, 0.8825, 0.7781], ["O", 0.7294, 0.3397, 0.7449], ["O", 0.7643, 0.7182, 0.4887], ["Sc", 0.4929, 0.149, 0.7973], ["Sc", 0.0282, 0.509, 0.7675], ["O", 0.4099, 0.9697, 0.7765], ["O", 0.7987, 0.0914, 0.9504], ["Sc", 0.3926, 0.914, 0.526]]}, "structure_after_r2scan": {"lattice_angstrom": [[11.361, 0.0, 0.0], [0.0, 11.361, 0.0], [0.0, 0.0, 32.158]], "sites_fractional": [["Ge", 0.9799, 0.9877, 0.4463], ["Ge", 0.2647, 0.2744, 0.4381], ["Ge", 0.957, 0.4444, 0.4451], ["Ge", 0.2244, 0.755, 0.4465], ["Ge", 0.544, 0.0362, 0.4456], ["Ge", 0.7002, 0.2904, 0.4506], ["Ge", 0.4653, 0.4918, 0.4623], ["Ge", 0.7804, 0.7642, 0.4367], ["Ge", 0.1201, 0.3762, 0.3967], ["Ge", 0.3857, 0.1307, 0.4009], ["Ge", 0.1215, 0.8851, 0.3968], ["Ge", 0.3657, 0.6224, 0.4036], ["Ge", 0.5952, 0.4043, 0.3973], ["Ge", 0.8746, 0.1232, 0.3983], ["Ge", 0.6258, 0.8773, 0.4], ["Ge", 0.878, 0.6104, 0.3977], ["Ge", 0.9986, 0.2469, 0.3536], ["Ge", 0.2559, 0.0047, 0.355], ["Ge", 0.0013, 0.7484, 0.3543], ["Ge", 0.2476, 0.5063, 0.3544], ["Ge", 0.5027, 0.253, 0.3536], ["Ge", 0.751, 0.0001, 0.3539], ["Ge", 0.4928, 0.7466, 0.3569], ["Ge", 0.7457, 0.4979, 0.3532], ["Ge", 0.125, 0.125, 0.3091], ["Ge", 0.375, 0.375, 0.3091], ["Ge", 0.125, 0.625, 0.3091], ["Ge", 0.375, 0.875, 0.3091], ["Ge", 0.625, 0.125, 0.3091], ["Ge", 0.875, 0.375, 0.3091], ["Ge", 0.625, 0.625, 0.3091], ["Ge", 0.875, 0.875, 0.3091], ["Ge", 0.0, 0.0, 0.265], ["Ge", 0.25, 0.25, 0.265], ["Ge", 0.0, 0.5, 0.265], ["Ge", 0.25, 0.75, 0.265], ["Ge", 0.5, 0.0, 0.265], ["Ge", 0.75, 0.25, 0.265], ["Ge", 0.5, 0.5, 0.265], ["Ge", 0.75, 0.75, 0.265], ["Ge", 0.125, 0.375, 0.2208], ["Ge", 0.375, 0.125, 0.2208], ["Ge", 0.125, 0.875, 0.2208], ["Ge", 0.375, 0.625, 0.2208], ["Ge", 0.625, 0.375, 0.2208], ["Ge", 0.875, 0.125, 0.2208], ["Ge", 0.625, 0.875, 0.2208], ["Ge", 0.875, 0.625, 0.2208], ["Ge", 0.0, 0.25, 0.1766], ["Ge", 0.25, 0.0, 0.1766], ["Ge", 0.0, 0.75, 0.1766], ["Ge", 0.25, 0.5, 0.1766], ["Ge", 0.5, 0.25, 0.1766], ["Ge", 0.75, 0.0, 0.1766], ["Ge", 0.5, 0.75, 0.1766], ["Ge", 0.75, 0.5, 0.1766], ["Ge", 0.125, 0.125, 0.1325], ["Ge", 0.375, 0.375, 0.1325], ["Ge", 0.125, 0.625, 0.1325], ["Ge", 0.375, 0.875, 0.1325], ["Ge", 0.625, 0.125, 0.1325], ["Ge", 0.875, 0.375, 0.1325], ["Ge", 0.625, 0.625, 0.1325], ["Ge", 0.875, 0.875, 0.1325], ["Ge", 0.0077, 0.996, 0.0869], ["Ge", 0.2537, 0.2398, 0.0891], ["Ge", 0.002, 0.5007, 0.0899], ["Ge", 0.2491, 0.7509, 0.0863], ["Ge", 0.5021, 0.9985, 0.084], ["Ge", 0.7494, 0.246, 0.0885], ["Ge", 0.5048, 0.5008, 0.0888], ["Ge", 0.7467, 0.7525, 0.086], ["Ge", 0.1261, 0.3673, 0.0502], ["Ge", 0.3733, 0.1251, 0.0388], ["Ge", 0.1245, 0.8706, 0.0369], ["Ge", 0.387, 0.6311, 0.045], ["Ge", 0.6235, 0.3705, 0.0447], ["Ge", 0.8798, 0.1231, 0.0455], ["Ge", 0.6278, 0.8764, 0.0351], ["Ge", 0.8772, 0.6228, 0.0455], ["Ge", 0.9861, 0.2693, 0.0039], ["Ge", 0.275, 0.9753, 0.9929], ["Ge", 0.9646, 0.765, 0.997], ["Ge", 0.2605, 0.4892, 0.0134], ["Ge", 0.473, 0.2842, 0.9976], ["Ge", 0.7795, 0.9976, 0.9952], ["Ge", 0.4858, 0.7563, 0.9908], ["Ge", 0.77, 0.4778, 0.0049], ["O", 0.6408, 0.5985, 0.6297], ["O", 0.2061, 0.0372, 0.8582], ["O", 0.6178, 0.8276, 0.8188], ["O", 0.3602, 0.3738, 0.4642], ["Al", 0.6221, 0.4657, 0.6567], ["Sc", 0.7261, 0.9679, 0.817], ["Al", 0.2768, 0.663, 0.6518], ["O", 0.8715, 0.509, 0.7214], ["O", 0.6751, 0.1291, 0.4558], ["O", 0.0131, 0.4799, 0.9031], ["Sc", 0.4672, 0.4989, 0.8189], ["Sc", 0.7074, 0.3217, 0.8066], ["O", 0.937, 0.6728, 0.5621], ["Sc", 0.1372, 0.1493, 0.9069], ["O", 0.0368, 0.6806, 0.7422], ["O", 0.7686, 0.4358, 0.555], ["O", 0.0374, 0.2326, 0.9536], ["O", 0.2698, 0.514, 0.9063], ["Sc", 0.906, 0.0181, 0.5673], ["Sc", 0.9069, 0.5204, 0.8528], ["O", 0.0802, 0.5317, 0.8251], ["O", 0.149, 0.5681, 0.9887], ["Sc", 0.8907, 0.7002, 0.702], ["Sc", 0.8023, 0.5773, 0.5893], ["Sc", 0.9222, 0.338, 0.5435], ["O", 0.9165, 0.1191, 0.6216], ["O", 0.8748, 0.3711, 0.9814], ["Sc", 0.7339, 0.6946, 0.811], ["O", 0.1681, 0.0975, 0.7241], ["O", 0.4935, 0.7791, 0.5371], ["O", 0.381, 0.9807, 0.6722], ["O", 0.1683, 0.0784, 0.629], ["O", 0.3356, 0.5271, 0.6683], ["O", 0.4976, 0.6927, 0.941], ["O", 0.8892, 0.6263, 0.6447], ["Al", 0.6714, 0.8147, 0.7294], ["O", 0.8245, 0.1871, 0.5508], ["O", 0.4068, 0.7223, 0.6299], ["O", 0.528, 0.1493, 0.7345], ["O", 0.5153, 0.4747, 0.8826], ["O", 0.2409, 0.0163, 0.9407], ["O", 0.7197, 0.1066, 0.667], ["Sc", 0.1369, 0.8139, 0.7191], ["Sc", 0.5203, 0.6494, 0.5822], ["Sc", 0.3965, 0.3713, 0.9144], ["O", 0.2163, 0.7435, 0.9206], ["O", 0.6318, 0.3069, 0.5001], ["Sc", 0.7055, 0.8038, 0.628], ["O", 0.1077, 0.3671, 0.7553], ["Sc", 0.5212, 0.3415, 0.7294], ["Sc", 0.1896, 0.0521, 0.7898], ["O", 0.5698, 0.8946, 0.6196], ["O", 0.2824, 0.7247, 0.7038], ["Sc", 0.9178, 0.433, 0.6616], ["O", 0.1466, 0.6918, 0.6288], ["O", 0.0725, 0.2798, 0.869], ["O", 0.7524, 0.3835, 0.6469], ["Sc", 0.7533, 0.2151, 0.6203], ["Sc", 0.667, 0.5408, 0.9051], ["Al", 0.1268, 0.1298, 0.5146], ["O", 0.0249, 0.786, 0.8641], ["Sc", 0.368, 0.0515, 0.8872], ["Sc", 0.0009, 0.7733, 0.8015], ["O", 0.8753, 0.1867, 0.8757], ["O", 0.3575, 0.3948, 0.9817], ["O", 0.313, 0.8484, 0.4756], ["O", 0.7665, 0.8332, 0.687], ["Sc", 0.6675, 0.1314, 0.5288], ["O", 0.8934, 0.6194, 0.8026], ["O", 0.7942, 0.9423, 0.8777], ["Sc", 0.1555, 0.8877, 0.8923], ["Al", 0.1936, 0.9882, 0.5856], ["O", 0.4959, 0.0405, 0.8466], ["O", 0.8909, 0.0944, 0.7218], ["O", 0.7149, 0.1453, 0.7995], ["O", 0.1658, 0.2146, 0.4728], ["O", 0.0085, 0.0356, 0.497], ["Sc", 0.4335, 0.6245, 0.715], ["O", 0.7814, 0.6614, 0.8755], ["O", 0.973, 0.488, 0.4979], ["O", 0.411, 0.493, 0.7558], ["O", 0.0584, 0.9162, 0.5779], ["O", 0.3044, 0.1897, 0.793], ["O", 0.1104, 0.6944, 0.4759], ["O", 0.3545, 0.8686, 0.8774], ["Sc", 0.4802, 0.9685, 0.7245], ["Sc", 0.273, 0.1314, 0.6753], ["Sc", 0.0756, 0.2382, 0.6191], ["O", 0.2375, 0.0432, 0.5358], ["Sc", 0.7178, 0.134, 0.7314], ["O", 0.8944, 0.3644, 0.8123], ["O", 0.8543, 0.3256, 0.46], ["Sc", 0.956, 0.669, 0.5032], ["O", 0.3136, 0.4167, 0.8273], ["Sc", 0.9167, 0.3334, 0.9158], ["O", 0.7836, 0.4204, 0.8869], ["O", 0.6971, 0.7157, 0.5708], ["Sc", 0.0051, 0.773, 0.6128], ["O", 0.0093, 0.2936, 0.6771], ["O", 0.9991, 0.8424, 0.68], ["O", 0.7373, 0.6818, 0.7454], ["O", 0.5248, 0.4905, 0.5603], ["O", 0.3457, 0.2963, 0.7122], ["Al", 0.3513, 0.3749, 0.6633], ["O", 0.3959, 0.8827, 0.9814], ["O", 0.0603, 0.2136, 0.5541], ["O", 0.3274, 0.912, 0.5889], ["O", 0.5253, 0.3185, 0.7984], ["O", 0.7024, 0.5471, 0.9638], ["Sc", 0.6605, 0.8233, 0.5252], ["O", 0.5165, 0.2692, 0.9464], ["Sc", 0.1713, 0.4292, 0.8612], ["O", 0.9634, 0.3865, 0.6016], ["O", 0.522, 0.0077, 0.5], ["O", 0.8498, 0.8945, 0.6124], ["O", 0.6173, 0.2383, 0.5774], ["Sc", 0.0282, 0.2021, 0.7322], ["O", 0.4252, 0.6731, 0.8354], ["Sc", 0.3694, 0.6872, 0.8961], ["O", 0.6011, 0.5155, 0.709], ["O", 0.8576, 0.8691, 0.9768], ["O", 0.3032, 0.2254, 0.9006], ["Al", 0.4216, 0.8811, 0.6303], ["O", 0.8444, 0.8468, 0.7992], ["O", 0.7452, 0.9723, 0.5382], ["Al", 0.6235, 0.378, 0.5501], ["O", 0.5217, 0.7856, 0.721], ["O", 0.6595, 0.9604, 0.7484], ["Sc", 0.4469, 0.8567, 0.8239], ["Al", 0.8672, 0.0553, 0.9045], ["O", 0.014, 0.0003, 0.9102], ["O", 0.9777, 0.7104, 0.9458], ["O", 0.6682, 0.5177, 0.7987], ["Al", 0.9652, 0.2339, 0.832], ["O", 0.2483, 0.2866, 0.6385], ["O", 0.8996, 0.8553, 0.4564], ["Sc", 0.1202, 0.6028, 0.9314], ["Sc", 0.2771, 0.3509, 0.7688], ["Al", 0.7234, 0.5134, 0.7442], ["O", 0.034, 0.1461, 0.7953], ["Sc", 0.8735, 0.9982, 0.6678], ["Sc", 0.8814, 0.7989, 0.899], ["O", 0.5078, 0.3624, 0.6607], ["O", 0.127, 0.8819, 0.7769], ["O", 0.7073, 0.3352, 0.744], ["O", 0.7607, 0.7085, 0.488], ["Sc", 0.4718, 0.1449, 0.7962], ["Sc", 0.0073, 0.5066, 0.768], ["O", 0.3879, 0.9659, 0.7763], ["O", 0.7865, 0.0847, 0.9506], ["Sc", 0.3784, 0.9151, 0.5262]]}, "definitions": "The barrier for holes is the channel's valence edge less the insulator's, and that for electrons is the insulator's conduction edge less the channel's. By our own rule, the glass's valence edge passes over one filled level for every 20 anions, which in oxides usually puts it 0.2 to 0.7 eV under the highest, and with nitrogen can put it further. Its conduction edge passes over up to as many empty levels that are spread over fewer than ten atoms.", "run_times": ["r²SCAN and HSE06 on the channel's crystal in our DFT code (8 atoms): 44 s on 16 vCPUs (Intel Xeon).", "melt, quench and vibrations of the glass with PET-MAD, 6 runs (110 atoms): 2,242 to 2,596 s each on 4 vCPUs (AMD EPYC).", "r²SCAN relaxation of the glass in our DFT code, 6 runs (110 atoms): 73 to 520 s each on 16 vCPUs (AMD EPYC, Intel Xeon).", "levels of the glass in our DFT code, once with HSE06 and twice with dielectric-dependent PBE0, 6 runs (110 atoms): 226 to 497 s each on 16 vCPUs (AMD EPYC, Intel Xeon).", "melt and quench of the insulator on the channel with PET-MAD, 10 runs (239 atoms): 478 to 1,425 s each on 16 vCPUs (AMD EPYC, Intel Xeon).", "r²SCAN relaxation of the stack in our DFT code, 10 runs (239 atoms): 214 to 675 s each on 16 vCPUs (AMD EPYC, Intel Xeon)."]}